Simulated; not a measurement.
{"formula": "LiBiF6", "space_group": "R-3", "property": "phonon spectrum", "method": {"name": "harmonic phonons by finite displacements in r²SCAN", "program": "The DFT code for the forces and phonopy 4.13 for the interpolation, with our own scripts for the force constants and sums", "known_error": "In our tests of r²SCAN on insulators without moments, the highest optical frequency at Γ, without any longitudinal shift, was typically 1.3% from the measured one (91 crystals) and the entropy at 298 K 1.2% (62), with nine in ten within about 6 and 4%, but one soft polar mode was 30% too low."}, "notes": ["The force constants are from frozen waves at 4 distinct wavevectors, on a superlattice that is at least 10 Å across.", "The LO–TO splitting is from Born charges and ε∞ found by perturbation theory with r²SCAN.", "The optical frequencies at Γ are without the shift of the longitudinal modes.", "The sums over the modes are given whether or not the crystal survives to each temperature, and leave out anharmonicity and thermal expansion.", "An instability between the calculated wavevectors could be missed, as could a weak one to a uniform strain.", "The Debye temperature is that of a Debye spectrum with the same mean frequency, and can lie far from the usual one, which rests on the sound waves.", "The dispersion's lines are in the reciprocal axes of the conventional cell, and run from Γ up to the wave that doubles the primitive cell. A point with * is interpolated, which is least sure for the lowest branches, and can make a real mode imaginary. At ζ = 0 the longitudinal modes have their shift for that direction.", "Wavevectors q are in the reciprocal axes of the conventional cell.", "The vibrations are calculated without spin–orbit coupling, which can shift them with such heavy atoms.", "The remaining notes are on the crystal's structure and ground state.", "The gap of a halide in r²SCAN is typically 25 to 35% too narrow, by our tests."], "values": {"has_imaginary_modes": false, "highest_frequency_cm-1": 601, "optical_frequencies_at_gamma_cm-1": [112, 112, 140, 140, 159, 181, 192, 199, 199, 242, 242, 249, 320, 320, 326, 502, 502, 547, 547, 549, 562], "highest_longitudinal_frequency_at_gamma_cm-1": 601, "frequencies_at_zone_boundary_cm-1": {"q = (0, 1/2, 1)": [50, 52, 71, 107, 118, 132, 151, 158, 170, 195, 204, 211, 219, 229, 252, 330, 335, 356, 503, 548, 551, 552, 559, 565], "q = (0, 0, 3/2)": [56, 56, 81, 103, 103, 146, 156, 156, 197, 214, 214, 223, 223, 223, 236, 311, 311, 396, 513, 513, 541, 541, 566, 597], "q = (1/2, 0, 1/2)": [56, 63, 82, 98, 109, 118, 144, 167, 182, 206, 210, 218, 229, 245, 252, 311, 314, 374, 513, 524, 541, 543, 567, 588]}, "dispersion_cm-1": {"(ζ, 0, 0)": {"ζ = 0": [0, 0, 0, 112, 112, 140, 145, 159, 181, 192, 199, 225, 242, 242, 249, 320, 326, 386, 502, 502, 547, 549, 562, 598], "ζ = 3/8*": [46, 54, 66, 105, 112, 124, 148, 161, 180, 195, 212, 221, 227, 240, 249, 317, 324, 372, 512, 515, 544, 548, 565, 587], "ζ = 3/4*": [44, 59, 75, 105, 107, 134, 150, 168, 185, 195, 209, 219, 228, 236, 246, 310, 339, 368, 511, 518, 542, 552, 563, 587], "ζ = 9/8*": [44, 51, 70, 106, 107, 142, 154, 157, 192, 201, 212, 215, 229, 236, 239, 316, 321, 387, 507, 516, 544, 546, 564, 593], "ζ = 3/2": [50, 52, 71, 107, 118, 132, 151, 158, 170, 195, 204, 211, 219, 229, 252, 330, 335, 356, 503, 548, 551, 552, 559, 565]}, "(ζ, ζ, 0)": {"ζ = 0": [0, 0, 0, 112, 112, 140, 145, 159, 181, 192, 199, 225, 242, 242, 249, 320, 326, 386, 502, 502, 547, 549, 562, 598], "ζ = 1/6*": [32, 48, 54, 106, 110, 132, 150, 160, 179, 190, 211, 222, 232, 242, 249, 313, 331, 375, 508, 512, 544, 550, 564, 590], "ζ = 1/4*": [47, 62, 72, 106, 110, 117, 154, 164, 168, 200, 217, 221, 226, 237, 247, 309, 338, 363, 515, 516, 542, 553, 565, 583], "ζ = 1/3*": [60, 63, 72, 107, 111, 115, 155, 161, 169, 203, 208, 218, 225, 239, 244, 314, 345, 351, 512, 526, 545, 557, 564, 574], "ζ = 1/2": [50, 52, 71, 107, 118, 132, 151, 158, 170, 195, 204, 211, 219, 229, 252, 330, 335, 356, 503, 548, 551, 552, 559, 565]}, "(0, 0, ζ)": {"ζ = 0": [0, 0, 0, 112, 112, 140, 140, 159, 190, 199, 199, 225, 242, 242, 249, 320, 320, 394, 502, 502, 547, 547, 562, 601], "ζ = 3/8*": [20, 20, 30, 110, 110, 142, 142, 157, 191, 200, 200, 225, 241, 241, 247, 319, 319, 394, 503, 503, 547, 547, 563, 600], "ζ = 3/4*": [37, 37, 56, 108, 108, 148, 148, 152, 193, 204, 204, 226, 235, 235, 242, 316, 316, 395, 507, 507, 545, 545, 564, 599], "ζ = 9/8*": [51, 51, 74, 105, 105, 148, 154, 154, 196, 210, 210, 225, 228, 228, 237, 312, 312, 396, 511, 511, 542, 542, 566, 598], "ζ = 3/2": [56, 56, 81, 103, 103, 146, 156, 156, 197, 214, 214, 223, 223, 223, 236, 311, 311, 396, 513, 513, 541, 541, 566, 597]}}, "density_of_states": {"bin_width_cm-1": 40, "percent_of_modes": [1, 11, 9, 8, 10, 17, 5, 3, 7, 3, 0, 0, 6, 11, 8, 0]}, "mean_frequency_cm-1": 276, "mean_frequency_by_element_cm-1": {"Li": 321, "Bi": 153, "F": 289}, "debye_temperature_of_the_mean_frequency_K": 530, "widest_gap_cm-1": 106, "branch_groups": [{"branches": 3, "range_cm-1": [0, 82], "kinetic_energy_percent": {"Bi": 69, "F": 30}}, {"branches": 12, "range_cm-1": [98, 252], "kinetic_energy_percent": {"F": 93}}, {"branches": 3, "range_cm-1": [309, 396], "kinetic_energy_percent": {"Li": 84, "F": 14}}, {"branches": 6, "range_cm-1": [502, 601], "kinetic_energy_percent": {"F": 92}}], "zero_point_energy_meV_per_atom": 51.4, "vibrational_free_energy_meV_per_atom": {"50 K": 51, "100 K": 48, "200 K": 34, "298 K": 11, "600 K": -97, "1000 K": -298}, "vibrational_entropy_J_per_K_mol_atoms": {"50 K": 2.8, "100 K": 8.2, "200 K": 18.2, "298 K": 26.0, "600 K": 41.8, "1000 K": 54.1}, "isochoric_heat_capacity_J_per_K_mol_atoms": {"50 K": 5.0, "100 K": 11.0, "200 K": 17.8, "298 K": 20.9, "600 K": 23.7, "1000 K": 24.5}, "isochoric_specific_heat_at_298_K_J_per_g_K": 0.506, "mean_on_site_force_constant_N_per_m": {"Li": 44, "Bi": 660, "F": 129}, "rms_displacement_along_one_axis_at_298_K_Å": {"Li": 0.142, "Bi": 0.104, "F": 0.139}, "rms_displacement_along_one_axis_at_0_K_Å": {"Li": 0.091, "Bi": 0.034, "F": 0.069}, "rms_displacement_by_axis_at_298_K_Å": {"Li": {"c": 0.138, "perpendicular to c": 0.144}, "Bi": {"c": 0.099, "perpendicular to c": 0.106}, "F": {"c": 0.14, "perpendicular to c": 0.139}}}, "structure": {"cell": {"a": 5.113, "c": 14.006}, "sites": [["Li", "3a", 0, 0, 0], ["Bi", "3b", 0, 0, 0.5], ["F", "18f", 0.0001, 0.3627, 0.7505]], "relaxed_in": "r²SCAN", "starting_structure": "a calculated one from the Materials Project"}, "ground_state": {"method": "r²SCAN", "program": "dft", "energy_above_hull_meV_per_atom": 0, "magnetic_order": "none"}, "notes_on_the_results": {"notes": ["The zone's boundary is listed only where a wave doubles the cell. The softest mode there has 71% of its kinetic energy on Bi and 27% on F."]}, "run_times": {"this_property": ["r²SCAN single point, 43 runs: from 7 s (8 atoms, 128 k-points) to 23 s (16 atoms, 64 k-points) on 4 vCPUs (AMD EPYC), summing to 12 min.", "r²SCAN DFPT permittivity and Born charges with their ground state (8 atoms, 98 k-points, further k-points of its own for the field's response): 6 s on 16 vCPUs (AMD EPYC).", "phonopy, phonon spectrum and thermal properties from given force constants (8 atoms): 4 s on 4 vCPUs (AMD EPYC).", "phonopy, phonon density of states from given force constants (8 atoms): 3 s on 4 vCPUs (AMD EPYC).", "phonopy, phonon dispersion from given force constants (8 atoms): 2 s on 4 vCPUs (AMD EPYC).", "Together these used 50 vCPU-minutes."]}}